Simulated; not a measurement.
{"formula": "SrPd3Pt2", "space_group": "P6/mmm", "property": "Bader charges", "method": {"name": "r²SCAN, with Bader's analysis of the density", "program": "our DFT code", "known_error": "In our tests on over 100 crystals, our DFT code's and VASP's mean charges of an element differed by 0.01 e in the median, and by about 0.3 e at most, in perchlorates, where our DFT code's match a calculation with all the electrons."}, "notes": ["A Bader charge is not an oxidation state: in a salt it's usually smaller, and in an alloy it also counts how the atoms share the space.", "Our own script averages the atoms' charges, and gives any maximum of the density on a bond between two like atoms of a non-metal or metalloid to those atoms.", "Electrons between the atoms, as in an electride, count as an atom's unless the density has a maximum there.", "The values leave out spin–orbit coupling."], "structure": {"cell": {"a": 5.458, "c": 4.343}, "sites": [["Sr", "1a", 0, 0, 0], ["Pd", "3g", 0.5, 0, 0.5], ["Pt", "2c", "1/3", "2/3", 0]], "relaxed_in": "r²SCAN", "starting_structure": "a calculated one from the Open Quantum Materials Database"}, "values": {"mean_charges_e": {"Sr": 1.45, "Pd": -0.15, "Pt": -0.5}, "mean_basin_volumes_Å3": {"Sr": 17.5, "Pd": 18.3, "Pt": 19.9}}, "ground_state": {"method": "r²SCAN", "program": "our DFT code", "energy_above_hull_meV_per_atom": 78, "magnetic_order": "none"}, "run_times": {"this_property": ["Our DFT code, r²SCAN single point with Bader charges (6 atoms, 972 k-points): 12 s on 4 vCPUs (AMD EPYC)."]}}